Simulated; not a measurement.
{"material": "amorphous Al₄₉Si₃₃B₁₈ oxynitride with 39% N", "family": "silicate glasses and oxynitrides", "design": {"base": "Al", "second": "Si", "second_percent": 33, "third": "B", "third_percent": 18, "fourth": null, "fourth_percent": 0, "nitrogen": 39}, "nominal_atomic_percent": {"Al": 20.47, "B": 7.52, "N": 22.7, "O": 35.51, "Si": 13.79}, "method": "One cell of this glass, which learned potentials quenched from the melt and DFT then relaxed. One cell's values scatter about the glass's. Springs kept the hot anions from pairing. So fast a quench leaves more disorder than a real glass has, and the composition may really crystallise or unmix. VASP then calculated the cells in r²SCAN+rVV10 at one k-point, without spin. A cell counts as relaxed if no force is over 0.15 eV/Å. A learned potential proposes how the ions follow a strain or a field, and directions in which it slides are pinned. That can leave one cell's modulus a fifth too high. The moduli are Voigt's averages, an upper bound. Neighbours are counted within 1.32 times the cation's usual distance to its three nearest anions, and their means are over the cations. The mean bond length averages each kind of bond's median. The formation energy is from the elements' crystals and molecules, whose runs had their own cutoff and k-meshes, with no correction. The electrons' responses are plain r²SCAN's. The spectrum is of independent electrons on a finer mesh, with the empty bands raised by HSE06's shift. Tauc's line is fitted where α is 30,000 to 200,000 per cm, and no gap is given where it ends well below the cells' lowest transitions. The index is at 633 nm, from ε∞ in a finite field, with that spectrum's dispersion.", "check_against_measurements": {"summary": "Against measurements on dense films and bulk glasses of oxides and oxynitrides, this method's mean error, and its root-mean-square error in a change, were: density 1% low and 5% (45 cases); Young's modulus 18% low and 21% (29 cases); index 1% high and 3% (34 cases); dielectric constant κ 3% low and 37% (76 cases); Tauc gap 13% low and 23% (31 cases, and 1 with no value). Over amorphous materials of all sorts, they were 1% high and 2% for 50 bond lengths, and 1% high and 13% for 53 coordination numbers. No formation energy or thermal conductivity was compared.", "properties": {"density": {"bar": "met", "least_change_taken_as_resolved": "12%"}, "Young's modulus": {"bar": "missed, with an error in a change of 21% (23% among films), against a bar of 11% and 64% for predicting no change", "least_change_taken_as_resolved": "26%"}, "refractive index": {"bar": "missed, with an error in a change of 4.1% among films, against a bar of 3.5% and 19% for predicting no change", "least_change_taken_as_resolved": "7%"}, "dielectric constant κ": {"bar": "missed, with an error in a change of 37% (45% among films), against a bar of 15% and 90% for predicting no change", "least_change_taken_as_resolved": "57%"}, "Tauc gap": {"bar": "missed, with an error in a change of 23%, against a bar of 9% and 39% for predicting no change", "least_change_taken_as_resolved": "26%"}, "mean bond length": {"bar": "missed, with an error in a change of 2.7% among films, against a bar of 2% and 22% for predicting no change", "least_change_taken_as_resolved": "4%"}, "mean coordination number": {"bar": "missed, with an error in a change of 13% (15% among films), against a bar of 10% and 69% for predicting no change", "least_change_taken_as_resolved": "17%"}}}, "caution": "Some of these results are doubtful; see the notes after them.", "atoms_in_the_cell": {"Al": 21, "B": 8, "N": 23, "O": 37, "Si": 14}, "density_g_per_cm3": 2.829, "youngs_modulus_gpa": 155.046, "mean_coordination": 4.0, "mean_bond_length_angstrom": 1.74, "formation_energy_ev_per_atom": -2.221, "bulk_modulus_gpa": 123.531, "shear_modulus_gpa": 60.058, "failures": [], "structure_from_the_learned_potential": {"cubic_cell_side_angstrom": 10.521, "positions_angstrom": {"Al": [[8.983, 0.0, 5.937], [9.572, 5.181, 8.9], [5.954, 9.465, 9.856], [4.098, 4.452, 10.425], [8.556, 3.05, 7.152], [7.045, 6.277, 3.278], [9.376, 7.919, 7.102], [3.893, 5.463, 3.059], [7.152, 3.702, 9.501], [6.928, 9.086, 4.841], [2.194, 6.216, 8.603], [7.747, 8.55, 1.867], [3.021, 8.761, 9.347], [1.753, 9.209, 6.682], [5.953, 3.463, 1.934], [7.459, 5.744, 6.758], [0.408, 8.491, 2.196], [5.625, 8.787, 7.244], [1.249, 0.119, 4.12], [4.933, 6.365, 8.892], [3.829, 8.502, 4.154]], "B": [[0.975, 8.015, 4.833], [1.982, 1.111, 9.323], [9.617, 3.978, 4.498], [9.273, 0.054, 3.138], [0.7, 6.489, 0.049], [7.223, 1.346, 3.496], [9.999, 6.312, 3.772], [8.461, 10.33, 10.357]], "N": [[8.139, 8.871, 6.182], [5.282, 1.196, 6.903], [9.315, 5.968, 7.22], [3.479, 4.799, 8.63], [0.413, 7.588, 6.056], [7.555, 9.578, 0.38], [5.127, 9.303, 5.481], [5.722, 6.876, 7.252], [2.019, 9.0, 4.838], [3.405, 6.993, 9.868], [10.366, 5.243, 4.653], [4.701, 2.948, 0.705], [1.092, 7.275, 1.04], [3.362, 1.458, 9.086], [8.394, 1.103, 2.63], [9.956, 0.042, 4.363], [6.811, 5.882, 5.07], [9.19, 3.34, 8.923], [6.922, 0.438, 4.569], [2.941, 2.729, 6.465], [9.448, 0.504, 9.696], [5.879, 5.111, 10.005], [0.648, 5.731, 9.507]], "O": [[9.251, 3.639, 3.214], [0.053, 10.277, 7.102], [8.326, 5.882, 9.844], [1.021, 2.063, 9.369], [6.873, 8.2, 3.35], [6.765, 9.974, 8.282], [7.225, 4.173, 7.57], [3.999, 9.817, 2.97], [2.893, 1.013, 1.072], [3.235, 5.338, 1.258], [8.106, 1.305, 7.001], [3.376, 7.261, 2.586], [4.541, 9.187, 8.63], [2.152, 8.016, 7.951], [6.152, 7.631, 9.772], [9.993, 2.535, 0.931], [5.179, 0.21, 0.243], [2.755, 0.1, 6.886], [4.376, 4.845, 6.152], [9.313, 3.273, 5.614], [1.42, 9.922, 2.412], [1.653, 5.296, 6.9], [1.512, 10.246, 9.305], [6.517, 2.468, 3.241], [1.804, 1.732, 4.165], [9.849, 8.498, 8.743], [7.577, 3.394, 1.033], [0.455, 7.429, 3.655], [7.231, 6.881, 1.433], [6.685, 2.037, 9.108], [9.359, 9.315, 2.308], [4.315, 1.507, 4.489], [3.043, 8.941, 0.652], [5.665, 5.121, 2.655], [4.247, 6.784, 4.636], [3.28, 3.983, 3.874], [8.889, 6.48, 3.102]], "Si": [[4.201, 1.476, 0.127], [2.983, 10.105, 1.793], [5.343, 0.55, 5.28], [2.926, 7.049, 1.006], [8.76, 2.68, 1.993], [6.666, 1.041, 7.865], [10.443, 9.976, 8.726], [5.265, 6.126, 5.73], [3.086, 2.578, 4.667], [3.174, 4.287, 7.056], [0.227, 5.879, 6.202], [3.609, 1.38, 7.368], [6.934, 6.366, 10.462], [10.002, 2.198, 9.875]]}}, "structure_relaxed_by_dft": {"cubic_cell_side_angstrom": 10.48, "positions_angstrom": {"Al": [[8.93, 0.001, 5.91], [9.541, 5.15, 8.867], [5.928, 9.424, 9.816], [4.081, 4.431, 10.385], [8.525, 3.028, 7.13], [7.025, 6.249, 3.252], [9.346, 7.894, 7.088], [3.868, 5.456, 3.043], [7.125, 3.676, 9.479], [6.896, 9.038, 4.829], [2.192, 6.19, 8.567], [7.714, 8.508, 1.857], [3.009, 8.733, 9.305], [1.744, 9.175, 6.658], [5.934, 3.464, 1.941], [7.431, 5.712, 6.73], [0.399, 8.449, 2.179], [5.611, 8.749, 7.216], [1.231, 0.124, 4.099], [4.914, 6.333, 8.85], [3.812, 8.479, 4.132]], "B": [[0.974, 7.993, 4.807], [1.991, 1.109, 9.307], [9.599, 3.954, 4.493], [9.228, 0.061, 3.117], [0.66, 6.428, 0.055], [7.194, 1.345, 3.479], [9.977, 6.275, 3.733], [8.424, 10.299, 10.327]], "N": [[8.097, 8.828, 6.173], [5.267, 1.217, 6.866], [9.282, 5.942, 7.192], [3.479, 4.774, 8.594], [0.405, 7.57, 6.025], [7.518, 9.538, 0.379], [5.098, 9.271, 5.461], [5.704, 6.839, 7.214], [2.014, 8.978, 4.816], [3.399, 6.965, 9.83], [10.341, 5.219, 4.631], [4.692, 2.939, 0.718], [1.066, 7.242, 1.018], [3.364, 1.461, 9.048], [8.356, 1.103, 2.599], [9.901, 0.035, 4.344], [6.8, 5.848, 5.041], [9.144, 3.319, 8.901], [6.9, 0.436, 4.552], [2.903, 2.719, 6.429], [9.422, 0.508, 9.672], [5.866, 5.083, 9.958], [0.668, 5.65, 9.481]], "O": [[9.209, 3.625, 3.216], [0.057, 10.216, 7.079], [8.322, 5.879, 9.819], [1.029, 2.059, 9.337], [6.844, 8.162, 3.34], [6.741, 9.931, 8.249], [7.196, 4.151, 7.546], [3.981, 9.794, 2.948], [2.85, 1.023, 1.038], [3.218, 5.317, 1.254], [8.079, 1.293, 6.988], [3.355, 7.247, 2.571], [4.523, 9.165, 8.586], [2.142, 7.974, 7.916], [6.123, 7.603, 9.722], [9.984, 2.536, 0.948], [5.14, 0.188, 0.269], [2.742, 0.102, 6.854], [4.371, 4.804, 6.115], [9.319, 3.253, 5.619], [1.398, 9.888, 2.391], [1.657, 5.286, 6.868], [1.519, 10.194, 9.278], [6.499, 2.484, 3.247], [1.781, 1.733, 4.125], [9.818, 8.449, 8.739], [7.554, 3.401, 1.03], [0.475, 7.386, 3.627], [7.177, 6.853, 1.425], [6.651, 2.013, 9.102], [9.312, 9.266, 2.297], [4.292, 1.514, 4.461], [3.008, 8.907, 0.642], [5.633, 5.113, 2.645], [4.22, 6.756, 4.616], [3.235, 3.989, 3.851], [8.869, 6.433, 3.051]], "Si": [[4.192, 1.478, 0.131], [2.958, 10.08, 1.773], [5.318, 0.554, 5.251], [2.898, 7.022, 0.994], [8.73, 2.677, 1.989], [6.634, 1.036, 7.841], [10.407, 9.934, 8.707], [5.253, 6.088, 5.692], [3.054, 2.58, 4.641], [3.162, 4.266, 7.026], [0.23, 5.865, 6.175], [3.592, 1.382, 7.332], [6.912, 6.339, 10.41], [9.976, 2.194, 9.853]]}}, "notes_on_the_results": {"known_limit": "Over the 6 cells of amorphous Al₄₉Si₃₃B₁₈ oxynitride with 39% N, 7 of the 46 B atoms have only two neighbours. The learned potential's fast quench often leaves such atoms, so boron's coordination here, and the properties that depend on it, needn't be a real glass's."}, "run_times": ["melt and quench on the learned potential PET-MAD-S 1.6 (with VASP's single points, to correct its pressure), 6 runs (98 to 103 atoms): 6,692 to 10,998 s each on 4 vCPUs (AMD EPYC).", "r²SCAN+rVV10 relaxation in VASP, 6 runs (98 to 103 atoms): 268 to 531 s each on 16 vCPUs (AMD EPYC).", "r²SCAN response to a field in VASP, 4 runs (98 to 103 atoms): 541 to 1,052 s each on 16 vCPUs (AMD EPYC, Intel Xeon).", "r²SCAN+rVV10 force constants in VASP, 4 runs (98 to 103 atoms): 542 to 632 s each on 16 vCPUs (AMD EPYC).", "r²SCAN+rVV10 elastic constants in VASP, 6 runs (98 to 103 atoms): 479 to 754 s each on 16 vCPUs (AMD EPYC, Intel Xeon).", "HSE06 levels in VASP, 4 runs (98 to 103 atoms): 77 to 130 s each on 16 vCPUs (AMD EPYC, Intel Xeon).", "r²SCAN optical spectrum in VASP, 4 runs (98 to 103 atoms): 243 to 653 s each on 16 vCPUs (AMD EPYC)."]}